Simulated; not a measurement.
{"formula": "PbZnBr4", "space_group": "I4_1/amd", "property": "band gap", "method": {"name": "HSE06, without phonons or spin–orbit coupling, but for the values that name the coupling", "program": "dft", "known_error": "In our tests on ten halides of Tl or Pb, HSE06 without spin–orbit coupling missed the measured gap by 0.3 eV on average, either way."}, "notes": ["HSE06's band edges were sought on its k-mesh, at points where the ground state's bands lie at or near their edges, and where its own levels pointed to a narrower gap. So a place that symmetry doesn't fix is usually taken from those bands, and is only rough.", "The change that spin–orbit coupling makes to the gap is from HSE06 made self-consistent with it.", "In our tests on five halides of Tl or Pb, HSE06's gap with the coupling was 0.4 to 1.0 eV narrower than the measured one.", "Coordinates of k are in the reciprocal axes of the conventional cell."], "values": {"band_gap_eV": 4.23, "gap_type": "indirect, but nearly direct", "valence_top_at": "near k = (0.42, 0.42, 0)", "conduction_bottom_at": "near k = (0.47, 0.47, 0)", "least_direct_gap_eV": 4.24, "least_direct_gap_at": "near k = (0.44, 0.44, 0)", "band_gap_with_spin_orbit_eV": 3.46, "least_direct_gap_with_spin_orbit_eV": 3.47}, "structure": {"origin_choice": 2, "cell": {"a": 9.642, "c": 8.519}, "sites": [["Pb", "4a", 0, 0.75, 0.125], ["Zn", "4b", 0, 0.25, 0.375], ["Br", "16h", 0, 0.0635, 0.1895]], "relaxed_in": "r²SCAN+rVV10", "starting_structure": "a calculated one from the Alexandria database"}, "ground_state": {"method": "r²SCAN+rVV10", "program": "dft", "energy_above_hull_meV_per_atom": 58, "band_gap_eV": 3.72, "band_gap_with_spin_orbit_eV": 2.96, "magnetic_order": "none"}, "notes_on_the_results": {"notes": ["At their nearest, the two edges' k-points lie 0.05 Å⁻¹ apart."]}, "run_times": {"this_property": ["HSE06 single point with band energies, 2 runs (12 atoms): 11 s (2×2×2 k-mesh, bands at 5 k-points) and 32 s (3×3×3 k-mesh, bands at 10 k-points) on 16 vCPUs (Intel Xeon).", "HSE06+SOC single point with band energies (12 atoms, 2×2×2 k-mesh, bands at 5 k-points): 1.9 min on 16 vCPUs (Intel Xeon).", "Together these used 42 vCPU-minutes."]}}